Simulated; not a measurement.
{"formula": "Sr3In2Al2", "space_group": "Immm", "property": "relaxed structure and formation energy", "method": {"name": "r²SCAN", "program": "dft", "known_error": "On alloys and other crystals with few anions or none in our tests, it missed measured formation enthalpies by 0.05 eV per atom and volumes by 1.5% on average. Its competing phases and elements may have used any of our builds. Put on one zero, their energies agreed within 0.13 meV per atom in nine of ten, but about one magnetic run in fifty ended in another state."}, "notes": ["A learned potential took the relaxation's first steps, and DFT finished it. No distortion of lower symmetry was looked for, except any that an order of spins or orbitals brings, so the crystal may be unstable against one.", "The hull is built from a list of measured and predicted phases of these elements, in the same method. Most of those were relaxed by a learned potential and then loosely by DFT, which in a few left the potential's cell as it was.", "The states at the Fermi level are averaged over about 0.1 eV.", "A label such as Sr1 counts that element's sites, in the structure's order.", "The formation energy is relative to fcc Sr (ferromagnetic in r²SCAN, unlike the real metal; the moments lower that metal by about 8 meV per Sr atom), tetragonal In and fcc Al.", "Our list of phases has no other structure of this formula, so none was compared."], "structure": {"cell": {"a": 4.774, "b": 4.692, "c": 20.385}, "sites": [["Sr", "2a", 0, 0, 0], ["Sr", "4j", 0.5, 0, 0.3154], ["In", "4j", 0.5, 0, 0.1355], ["Al", "4i", 0, 0, 0.4368]], "relaxed_in": "r²SCAN", "before_relaxation": {"source": "a calculated one from the Alexandria database", "space_group": "Immm", "cell": {"a": 4.481, "b": 4.784, "c": 20.939}, "sites": [["Sr", "2a", 0, 0, 0], ["Sr", "4j", 0.5, 0, 0.3131], ["In", "4j", 0.5, 0, 0.1358], ["Al", "4i", 0, 0, 0.4376]]}}, "values": {"formation_energy_eV_per_atom": -0.423, "energy_above_hull_meV_per_atom": 28, "cohesive_energy_eV_per_atom": 2.9, "band_gap_eV": 0.0, "states_at_fermi_level_per_eV_per_atom": 0.61, "unenhanced_sommerfeld_coefficient_mJ_per_K2_per_mol_of_atoms": 1.45, "density_g_per_cm3": 3.97, "volume_Å3_per_atom": 32.62, "magnetic_order": "none", "dimensions_of_bonding": 3, "is_polar": false, "nearest_neighbours_Å": {"Al–Al": 2.57, "In–Al": 2.77, "Sr–Al": 3.44}, "neighbours": {"Sr1": "8 Al at 3.59 Å and 4 In at 3.65 Å", "Sr2": "2 Al at 3.44 Å, 5 In (4 at 3.49 and 1 at 3.67 Å) and 4 Sr at 4.28 Å", "In": "2 Al at 2.77 Å (116° apart) and 7 Sr (4 at 3.49, 2 at 3.65 and 1 at 3.67 Å)", "Al": "1 Al at 2.57 Å, 2 In at 2.77 Å and 6 Sr (2 at 3.44 and 4 at 3.59 Å)"}, "lowest_mixture_of_other_formulas": [{"formula": "SrIn", "space_group": "Fdd2", "share_of_atoms": 0.571, "formation_energy_eV_per_atom": -0.564, "structure_is_from": "the Materials Project"}, {"formula": "SrAl2", "space_group": "Imma", "share_of_atoms": 0.429, "formation_energy_eV_per_atom": -0.3, "structure_is_from": "the Materials Project"}], "energy_above_that_mixture_meV_per_atom": 28}, "notes_on_the_results": {"notes": ["No moments survive from a start with parallel spins."]}, "run_times": {"relaxation_and_ground_state": ["The learned potential PET-MAD, first guess at the structure, which DFT may not use (7 atoms): 11 s on 4 vCPUs (AMD EPYC).", "r²SCAN single point, 4 runs (7 atoms): from 5 s (144 k-points, light settings) to 24 s (432 k-points) on 4 vCPUs, summing to 58 s.", "r²SCAN relaxation (7 atoms, 160 k-points, 7 steps): 13 s on 16 vCPUs (AMD EPYC).", "r²SCAN single point with band energies (7 atoms, 200 k-points, bands at 220 k-points): 6 s on 16 vCPUs (AMD EPYC).", "Together these used 9.7 vCPU-minutes."]}}